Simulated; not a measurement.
{"formula": "Rb2(C6HO4Cl2)2(C6H2O4Cl2)·6H2O", "space_group": "P-1", "property": "Bader charges", "method": {"name": "r²SCAN+rVV10, with Bader's analysis of the density", "program": "our DFT code", "known_error": "In our tests on over 100 crystals, our DFT code's and VASP's mean charges of an element differed by 0.01 e in the median, and by about 0.3 e at most, in perchlorates, where our DFT code's match a calculation with all the electrons."}, "notes": ["Sites are numbered by element in the order of the structure's list, and are given only where an element's atoms differ by 0.05 e or more.", "A Bader charge is not an oxidation state: in a salt it's usually smaller, and in an alloy it also counts how the atoms share the space.", "Our own script averages the atoms' charges, and gives any maximum of the density on a bond between two like atoms of a non-metal or metalloid to those atoms.", "The remaining notes are on the crystal's structure and ground state.", "The gap in r²SCAN+rVV10 is typically 20 to 30% too narrow, by our tests."], "caution": "The crystal's structure or ground state is in some doubt; see the notes after the results.", "values": {"mean_charges_e": {"Rb": 0.91, "H": 0.65, "C": 0.62, "O": -1.22, "Cl": -0.21}, "charges_of_unlike_sites_e": {"C1": 0.08, "C2": 1.0, "C3": 0.77, "C4": 0.98, "C5": 0.02, "C6": 0.96, "C7": 0.74, "C8": 0.07, "C9": 0.94, "O1": -1.26, "O2": -1.25, "O3": -1.22, "O4": -1.19, "O5": -1.19, "O6": -1.2, "O7": -1.26, "O8": -1.23, "O9": -1.21}, "mean_basin_volumes_Å3": {"Rb": 27.1, "H": 1.6, "C": 7.1, "O": 16.7, "Cl": 26.7}}, "structure": {"cell": {"a": 9.085, "b": 9.1, "c": 9.418, "alpha": 93.26, "beta": 97.67, "gamma": 117.9}, "sites": [["Rb", "2i", 0.1701, 0.2611, 0.0512], ["H", "2i", -0.0067, 0.3363, 0.5475], ["H", "2i", 0.0455, 0.9397, 0.7001], ["H", "2i", 0.0871, 0.2219, 0.4119], ["H", "2i", 0.162, 0.4857, 0.5195], ["H", "2i", 0.144, 0.0445, 0.3989], ["H", "2i", 0.2314, 0.4001, 0.7164], ["H", "2i", 0.3674, 0.5553, 0.8281], ["H", "2i", 0.433, 0.3697, 0.804], ["C", "2i", 0.3122, 0.7909, 0.1621], ["C", "2i", 0.312, 0.9444, 0.1365], ["C", "2i", 0.3334, 0.9862, 0.4679], ["C", "2i", 0.3564, 0.8362, 0.4933], ["C", "2i", 0.3688, 0.9141, 0.8174], ["C", "2i", 0.3713, 0.0689, 0.804], ["C", "2i", 0.4578, 0.7773, 0.1804], ["C", "2i", 0.4743, 0.1406, 0.4757], ["C", "2i", 0.4843, 0.1021, 0.1468], ["O", "2i", 0.0765, 0.1343, 0.3374], ["O", "2i", 0.1125, 0.3716, 0.5447], ["O", "2i", 0.1769, 0.952, 0.4414], ["O", "2i", 0.1826, 0.9565, 0.1061], ["O", "2i", 0.2282, 0.6986, 0.4847], ["O", "2i", 0.2446, 0.0901, 0.7807], ["O", "2i", 0.3087, 0.432, 0.8102], ["O", "2i", 0.4521, 0.6328, 0.1877], ["O", "2i", 0.4818, 0.2336, 0.1216], ["Cl", "2i", 0.1192, 0.6162, 0.1529], ["Cl", "2i", 0.1755, 0.7351, 0.7981], ["Cl", "2i", 0.4555, 0.3169, 0.4522]], "relaxed_in": "r²SCAN+rVV10", "starting_structure": "a measured one from the Crystallography Open Database"}, "ground_state": {"method": "r²SCAN+rVV10", "program": "our DFT code", "energy_above_hull_meV_per_atom": 216, "magnetic_order": "none"}, "notes_on_the_results": {"notes": ["The remaining notes are on the crystal's structure and ground state.", "Its volume ends 7% smaller than in the measured structure from which it began.", "The crystal's strongest bonds, judged by their lengths, formed layers before its relaxation, and now form a three-dimensional network."]}, "run_times": {"this_property": ["Our DFT code, r²SCAN+rVV10 single point with Bader charges (60 atoms, 60 k-points): 42 s on 16 vCPUs (AMD EPYC)."]}}